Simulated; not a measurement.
{"formula": "MnCr2S4", "space_group": "Fd-3m", "property": "relaxed structure and ground state", "method": {"name": "r²SCAN", "program": "dft", "in_general": "The crystal is relaxed with density functional theory in a plane-wave PAW code, using r²SCAN, a meta-GGA functional, with spin. DFT starts from a learned potential's guess (PET-MAD or PET-OMat) where that lies near the starting structure, and from the starting structure too where the guess goes far. A few collinear magnetic orders are tried wherever a moment survives, and the relaxation keeps the starting symmetry unless such an order lowers it. All this is at 0 K, for perfectly ordered crystals, without zero-point energy, spin–orbit coupling, a Hubbard U or long-range dispersion forces."}, "values": {"volume_Å3_per_atom": 18.42, "density_g_per_cm3": 3.7, "formation_energy_eV_per_atom": -1.108, "cohesive_energy_eV_per_atom": 4.25, "band_gap_eV": 1.45, "least_direct_gap_eV": 1.48, "magnetic_order": "ferrimagnetic", "net_spin_moment_μB_per_formula_unit": 6.0, "largest_atomic_spin_moment_μB": 4.14}, "structure": {"origin_choice": 2, "cell": {"a": 10.104}, "sites": [["Mn", "8a", 0.125, 0.125, 0.125], ["Cr", "16d", 0.5, 0.5, 0.5], ["S", "32e", 0.2612, 0.2612, 0.2612]], "relaxed_in": "r²SCAN", "starting_structure": "a measured one from the Crystallography Open Database", "before_relaxation": {"space_group": "Fd-3m", "origin_choice": 2, "cell": {"a": 10.11}, "sites": [["Mn", "8a", 0.125, 0.125, 0.125], ["Cr", "16d", 0.5, 0.5, 0.5], ["S", "32e", 0.2613, 0.2613, 0.2613]]}}, "measured": ["Measured at an unlisted temperature: a = 10.110 Å (Raccah et al., Journal of Applied Physics, 1966; COD 9012044). The relaxed volume is 0.2% smaller. In the measured cell, the relaxed fractional coordinates put every atom within 0.01 Å of its measured place."], "notes_on_the_results": {"notes": ["Relaxed MnCr₂S₄: space group Fd-3m, 14 atoms in the primitive cell, 18.42 Å³ per atom, 3.70 g/cm³", "Neighbours: Mn has 4 S at 2.38 Å [MnS₄ tetrahedron]. Cr has 6 S at 2.42 Å [CrS₆ octahedron, angles 85 to 95°]. S has 1 Mn at 2.38 Å and 3 Cr at 2.42 Å. The shortest Cr–Cr distance is 3.57 Å.", "Formation energy: −1.108 eV per atom, from antiferromagnetic δ-Mn (space group Im-3m, lower in r²SCAN than its usual form), antiferromagnetic bcc Cr (space group Im-3m) and orthorhombic S₈ (space group Fddd).", "Magnetism: ferrimagnetic, with a net moment of 6.00 μB per formula unit (μ₀M = 0.542 T). Spins are parallel out to 3.57 Å, and opposed in half of the Cr–Mn pairs at 4.19 Å and in all of the Mn–Mn pairs at 4.38 Å. The moments within atomic spheres, whose radii are about 0.4 of each atom's shortest bond and so grow with it, are Mn 4.14 and −4.09; Cr 2.79; S −0.06 μB.", "This is the lowest state found from eight collinear starts. On the structure relaxed from parallel spins, rougher runs with fewer k-points give the states these energies in meV per Mn or Cr atom, by the share of pairs that are opposed: this order (none of Cr–Cr at 3.58 Å and half of Cr–Mn at 4.20 Å), −3.8; parallel, 0; Cr opposed to Mn (none of Cr–Cr at 3.58 Å and all of Cr–Mn at 4.20 Å), +4.5. With each relaxed and with the full k-points, this state lies 5.0 meV per Mn or Cr atom below parallel spins. The list leaves out further states, from +13.8 up.", "Band gap (r²SCAN): 1.45 eV, from the top of the valence bands at Γ in the minority spin to the bottom of the conduction bands at X in the other. The least direct gap within one spin is 1.48 eV, at X."]}, "run_times": {"this_calculation": ["r²SCAN single point, 11 runs (14 atoms, spin-polarised): from 4 s (3×3×3 k-mesh, light settings) to 19 s (6×6×6 k-mesh) on 4 vCPUs (AMD EPYC), summing to 86 s.", "r²SCAN relaxation (14 atoms, 4×4×4 k-mesh, spin-polarised, 5 steps): 11 s on 4 vCPUs (AMD EPYC).", "r²SCAN relaxation (14 atoms, 4×4×4 k-mesh, spin-polarised, 4 steps): 12 s on 16 vCPUs (AMD EPYC).", "r²SCAN single point with band energies, 2 runs (14 atoms, 6×6×6 k-mesh, spin-polarised): 8 s (bands at 15 k-points) and 11 s (bands at 21 k-points) on 16 vCPUs (AMD EPYC).", "Together these used 15 vCPU-minutes."]}}